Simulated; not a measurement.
{"formula": "BaCaAu2P2", "space_group": "P-3m1", "property": "band gap", "method": {"name": "HSE06, without phonons or spin–orbit coupling, but for the values that name the coupling", "program": "dft", "known_error": "In our tests HSE06 closed several narrow gaps, of up to 0.3 eV, and an optical one of 0.75 eV. A zero can also be false where the real crystal has a lower symmetry."}, "values": {"band_gap_eV": 0.0, "band_gap_with_spin_orbit_eV": 0.0}, "structure": {"cell": {"a": 4.346, "c": 8.486}, "sites": [["Ba", "1a", 0, 0, 0], ["Ca", "1b", 0, 0, 0.5], ["Au", "2d", "1/3", "2/3", 0.2792], ["P", "2d", "1/3", "2/3", 0.7315]], "relaxed_in": "r²SCAN", "starting_structure": "a calculated one from the Open Quantum Materials Database"}, "ground_state": {"method": "r²SCAN", "program": "dft", "energy_above_hull_meV_per_atom": 0, "band_gap_eV": 0.0, "band_gap_with_spin_orbit_eV": 0.0, "magnetic_order": "none"}, "notes_on_the_results": {"notes": ["The valence and conduction bands overlap, by at least 0.20 eV.", "When HSE06 is made self-consistent with spin–orbit coupling, any gap is still under 0.05 eV."]}, "run_times": {"this_property": ["HSE06 single point with band energies (6 atoms, 144 k-points, bands at 5 k-points): 69 s on 16 vCPUs (AMD EPYC).", "HSE06+SOC single point with band energies (6 atoms, 144 k-points, bands at 1 k-point): 4.2 min on 16 vCPUs (AMD EPYC).", "Together these used 85 vCPU-minutes."]}}